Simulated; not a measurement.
{"formula": "PtSe2", "space_group": "P-3m1", "property": "the band gap in LAK, TASK, mTASK or HLE17, semilocal stand-ins for a hybrid", "method": {"name": "a meta-GGA made for gaps, starting from the crystal as relaxed in r²SCAN+rVV10", "program": "VASP 6.6.1", "settings": {"functional": "TASK"}, "run_in": "TASK", "in_general": "Each meta-GGA is self-consistent on the ground state's structure and magnetic order, without spin–orbit coupling. In our tests against measured gaps, mean errors for s–p semiconductors and wide-gap insulators were: TASK +0.1 and −0.5 eV, mTASK +0.4 and +0.5, LAK −0.2 and −2.4, HLE17 −0.3 and −1.7, and r²SCAN −0.6 and −2.5. All were low for oxides with empty d shells, and TASK averaged −0.7 in oxides and fluorides. VASP gives the levels, and our own scripts find the band edges. Any check in GPAW calls Libxc through a wrapper of our own for LAK and HLE17, and makes some of its PAW files afresh."}, "structure": {"cell": {"a": 3.729, "c": 5.271}, "sites": [["Pt", "1a", 0, 0, 0], ["Se", "2d", "1/3", "2/3", 0.2464]], "relaxed_in": "r²SCAN+rVV10", "starting_structure": "a measured one from the Crystallography Open Database"}, "values": {"band_gap_in_TASK_in_eV": 0, "excess_of_the_least_direct_gap_over_the_band_gap_in_TASK_in_eV": null}, "notes_on_the_results": {"notes": ["Band gap in TASK, by VASP, on the structure that r²SCAN+rVV10 gave: none, or under 0.05 eV, as the valence and conduction bands touch or nearly do. The valence bands' top is at Γ, and the conduction bands' bottom at a point near k = (0, 0.28, 0.3). Here k is in the reciprocal axes of the conventional cell.", "Band gap in r²SCAN+rVV10 itself, by our DFT code in the ground state: none, as the valence and conduction bands overlap, by at least 0.22 eV. The valence bands' top is at Γ, and the conduction bands' bottom at a point near k = (0, 0.29, 0.3)."]}, "run_times": {"this_calculation": ["VASP, TASK ground state and band-edge search (3 atoms, 450 k-points): 2.8 min on 16 vCPUs (Intel Xeon)."]}}